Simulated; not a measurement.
{"material": "Pt₃Pb on Ge(110)", "family": "metallic compounds on silicon and germanium", "design": {"semiconductor": "Ge", "face": "(110)", "contact": "Pt3Pb"}, "name": "Pt₃Pb on Ge(110)", "semiconductor": "Ge", "semiconductor_face": "(110)", "contact": "Pt3Pb", "contact_structure": "relaxed from COD 1523554", "contact_space_group": "Pm-3m", "spin": "none, so any magnetic order is left out", "terminating_element": null, "segregated_element": null, "method": "Periodic cells of alternating semiconductor and contact, each with two interfaces and its own orientation of the contact, which takes the strain. The learned potential PET-MAD chose each cell's endings and arrangement. Our DFT code then relaxed all but the semiconductor's middle in r²SCAN (PAW, 480 eV). A barrier joins r²SCAN's Fermi level to the bulk's HSE06 band edges through the electrostatic potential in that middle, with spin–orbit coupling in the valence edge. It and the interface energy are means of the cell's two interfaces. The interface energy is against the bulk semiconductor and the strained contact, whose strain energy is the learned potential's, at the chemical potentials given, which are in the middle of any range that is left free, and against the pure element for any added atoms. That with no reservoir has each cell at the potentials that favour it least, of those that the two crystals allow. A relaxation has settled once its forces are under 0.12 eV/Å and the next step promises under 0.03 eV, or once they are under 0.35 eV/Å and two steps have gained under 0.03 eV.", "check_against_measurements": {"summary": "This method failed its comparison with measurements on such contacts. Against published barriers of 12 compound contacts on Si and Ge, half of them sputtered nitrides and most with one reading, it was 0.30 eV off (root mean square). The difference between two contacts was 0.36 eV off, which is worse than the 0.26 eV of predicting none, and had the right sign in only 7 of 18 pairs that differ by 0.2 eV or more. Three of the nitrides, including the worst miss, had an amorphous layer at the interface, which the calculation lacks, but it fails without them too. SiGe and interface energies are unchecked. So these values are this method's, and aren't known to be a real contact's.", "properties": {}}, "known_limit": "In the comparison with measurements, six of the seven contacts on Ge whose electron barriers were calculated under 0.35 eV measure 0.49 to 0.60 eV. So a low calculated electron barrier on Ge, or a high one for holes, is probably not a real contact's.", "notes": ["every interface is clean and at 0 K; the search lets the outer 3 to 4 Å of each crystal mix, which for a reactive metal can take up most or all of the contact, as that may be only 11 Å thick", "the search is short and can miss the lowest arrangement, and the barriers have no image lowering or band bending", "the k-mesh is shifted to leave out the zone's centre, so states at a band's very edge aren't sampled; a negative barrier means that the Fermi level lies in the band, and its size is rough", "VASP supplied the band edges' small steps from the k-mesh to the true extrema, and the spin–orbit shift"], "caution": "Some of these results are doubtful; see the notes after them.", "electron_barrier_eV": 0.67, "hole_barrier_eV": -0.02, "hse06_band_gap_eV": 0.65, "interface_energy_J_per_m2": -1.04, "interface_energy_with_no_reservoir_J_per_m2": -0.94, "values_are": "means over the cells", "cells_without_a_result": 0, "barrier_standard_error_eV": 0.1, "barrier_standard_error_is": "from the 0.14 eV by which such a contact's cells usually scatter", "chemical_potentials_against_the_elements_eV": {"Ge": 0.0, "Pt": -0.08, "Pb": -0.24}, "cells": [{"contact_face": "(110)", "contact_strains_percent": [-1.9, -1.9], "area_angstrom2": 45.6, "formula": "Ge50Pb8Pt32", "electron_barrier_eV": 0.69, "hole_barrier_eV": -0.04, "interface_energy_J_per_m2": -1.1, "rough_electron_barriers_at_the_semiconductors_upper_and_lower_faces_from_the_field_in_its_middle_eV": [0.59, 0.79], "depth_of_the_deepest_atom_whose_bonding_differs_from_the_bulks_angstrom": 4.0, "k_mesh": [4, 4, 1], "largest_force_eV_per_angstrom": 0.09, "relaxation_settled": true, "thickest_mixed_layer_angstrom": 4.9, "contact_atoms": 40, "contact_atoms_over_3.6_angstrom_from_the_semiconductors": 16, "structure_from_the_learned_potential": {"lattice_angstrom": [[4.013, 5.676, 0.0], [-4.013, 5.676, 0.0], [2.739, 2.107, 39.89]], "species": ["Pt", "Pt", "Pt", "Pt", "Pt", "Pb", "Pb", "Ge", "Pt", "Ge", "Pt", "Pt", "Pt", "Ge", "Ge", "Pt", "Ge", "Pt", "Ge", "Ge", "Pt", "Ge", "Ge", "Ge", "Ge", "Ge", "Ge", "Ge", "Ge", "Ge", "Ge", "Ge", "Ge", "Ge", "Ge", "Ge", "Ge", "Ge", "Ge", "Ge", "Ge", "Ge", "Ge", "Ge", "Ge", "Ge", "Ge", "Ge", "Ge", "Ge", "Ge", "Ge", "Ge", "Ge", "Ge", "Ge", "Ge", "Ge", "Ge", "Pt", "Pt", "Ge", "Pt", "Ge", "Ge", "Pt", "Pt", "Ge", "Pt", "Pt", "Ge", "Pb", "Pb", "Pt", "Pt", "Pt", "Pt", "Pt", "Pb", "Pb", "Pt", "Pt", "Pt", "Pt", "Pt", "Pt", "Pb", "Pb", "Pt", "Pt"], "cartesian_positions_angstrom": [[-4.83, 7.482, -17.144], [-4.818, 4.586, -17.051], [-0.831, 4.494, -17.051], [-0.734, 7.545, -16.992], [-2.89, 6.104, -15.623], [-2.766, 3.148, -15.278], [-2.755, 8.945, -15.295], [-0.428, 5.96, -15.131], [-5.693, 6.164, -14.922], [-3.786, 5.988, -13.334], [0.551, 5.119, -13.055], [-1.706, 1.512, -12.158], [-2.95, 7.884, -11.919], [-0.501, 7.192, -12.208], [-1.107, 3.85, -11.747], [-3.413, 3.706, -12.528], [-5.656, 4.251, -11.605], [-0.073, 5.559, -10.226], [-2.111, 6.857, -9.776], [1.928, 6.914, -9.718], [-4.13, 5.561, -10.201], [0.02, 4.319, -8.113], [-0.006, 9.999, -8.13], [2.018, 2.867, -7.979], [-1.995, 2.921, -7.951], [-2.007, 7.095, -6.02], [2.007, 7.095, -6.02], [-4.013, 5.676, -6.02], [0.0, 5.676, -6.02], [0.0, 9.932, -4.013], [0.0, 4.257, -4.013], [-2.007, 8.514, -4.013], [-2.007, 2.838, -4.013], [-2.007, 7.095, -2.007], [2.007, 7.095, -2.007], [-4.013, 5.676, -2.007], [0.0, 5.676, -2.007], [0.0, 9.932, 0.0], [0.0, 4.257, 0.0], [-2.007, 8.514, 0.0], [-2.007, 2.838, 0.0], [-2.007, 7.095, 2.007], [2.007, 7.095, 2.007], [-4.013, 5.676, 2.007], [0.0, 5.676, 2.007], [0.0, 9.932, 4.013], [0.0, 4.257, 4.013], [-2.007, 8.514, 4.013], [-2.007, 2.838, 4.013], [-2.007, 7.095, 6.02], [2.007, 7.095, 6.02], [-4.013, 5.676, 6.02], [0.0, 5.676, 6.02], [1.999, 2.932, 7.863], [0.012, 4.323, 8.068], [2.043, 8.458, 8.176], [-0.116, 10.123, 8.244], [-1.683, 7.161, 9.808], [2.788, 6.312, 9.765], [0.289, 5.667, 10.147], [0.499, 8.649, 10.265], [-0.978, 3.657, 10.783], [0.406, 1.677, 11.375], [-1.673, 9.095, 11.734], [0.356, 7.051, 12.22], [2.411, 5.717, 12.584], [-1.982, 3.082, 12.888], [-3.112, 5.269, 12.973], [-1.728, 7.294, 13.455], [-1.174, 5.042, 14.841], [1.341, 5.321, 14.827], [-0.096, 2.47, 14.964], [0.013, 8.244, 15.314], [-0.034, 11.036, 15.286], [1.867, 3.83, 16.771], [1.954, 6.814, 16.758], [-2.109, 6.752, 16.843], [-2.112, 3.856, 17.046], [-0.067, 5.327, 18.255], [-0.129, 10.98, 18.341], [-0.111, 8.101, 18.366], [-0.063, 2.48, 18.356], [1.904, 3.884, 19.825], [1.935, 6.715, 19.839], [-2.089, 3.861, 19.897], [-2.118, 6.706, 19.824], [-0.076, 2.443, 21.431], [-0.074, 8.134, 21.311], [-0.112, 5.29, 21.29], [-0.074, 10.991, 21.358]]}, "structure_relaxed_in_r2scan": {"lattice_angstrom": [[4.013, 5.676, 0.0], [-4.013, 5.676, 0.0], [2.978, 1.984, 40.031]], "species": ["Pt", "Pt", "Pt", "Pt", "Pt", "Pb", "Pb", "Ge", "Pt", "Ge", "Pt", "Pt", "Pt", "Ge", "Ge", "Pt", "Ge", "Pt", "Ge", "Ge", "Pt", "Ge", "Ge", "Ge", "Ge", "Ge", "Ge", "Ge", "Ge", "Ge", "Ge", "Ge", "Ge", "Ge", "Ge", "Ge", "Ge", "Ge", "Ge", "Ge", "Ge", "Ge", "Ge", "Ge", "Ge", "Ge", "Ge", "Ge", "Ge", "Ge", "Ge", "Ge", "Ge", "Ge", "Ge", "Ge", "Ge", "Ge", "Ge", "Pt", "Pt", "Ge", "Pt", "Ge", "Ge", "Pt", "Pt", "Ge", "Pt", "Pt", "Ge", "Pb", "Pb", "Pt", "Pt", "Pt", "Pt", "Pt", "Pb", "Pb", "Pt", "Pt", "Pt", "Pt", "Pt", "Pt", "Pb", "Pb", "Pt", "Pt"], "cartesian_positions_angstrom": [[-4.989, 7.461, -17.197], [-4.905, 4.629, -17.122], [-0.96, 4.476, -17.01], [-0.824, 7.582, -16.919], [-2.976, 6.17, -15.686], [-2.807, 3.082, -15.301], [-2.803, 9.017, -15.354], [-0.572, 5.943, -15.098], [-5.63, 6.136, -14.893], [-3.692, 6.044, -13.309], [0.563, 5.136, -13.094], [-1.651, 1.53, -12.221], [-2.855, 7.974, -11.906], [-0.401, 7.215, -12.2], [-1.041, 3.824, -11.691], [-3.328, 3.728, -12.605], [-5.542, 4.371, -11.738], [-0.109, 5.556, -10.207], [-2.085, 6.953, -9.796], [1.902, 6.934, -9.785], [-4.105, 5.617, -10.165], [0.018, 4.314, -8.107], [0.017, 10.023, -8.119], [2.035, 2.901, -7.957], [-1.989, 2.914, -7.965], [-2.007, 7.095, -6.02], [2.007, 7.095, -6.02], [-4.013, 5.676, -6.02], [0.0, 5.676, -6.02], [0.0, 9.932, -4.013], [0.0, 4.257, -4.013], [-2.007, 8.514, -4.013], [-2.007, 2.838, -4.013], [-2.007, 7.095, -2.007], [2.007, 7.095, -2.007], [-4.013, 5.676, -2.007], [0.0, 5.676, -2.007], [0.0, 9.932, 0.0], [0.0, 4.257, 0.0], [-2.007, 8.514, 0.0], [-2.007, 2.838, 0.0], [-2.007, 7.095, 2.007], [2.007, 7.095, 2.007], [-4.013, 5.676, 2.007], [0.0, 5.676, 2.007], [0.0, 9.932, 4.013], [0.0, 4.257, 4.013], [-2.007, 8.514, 4.013], [-2.007, 2.838, 4.013], [-2.007, 7.095, 6.02], [2.007, 7.095, 6.02], [-4.013, 5.676, 6.02], [0.0, 5.676, 6.02], [1.97, 2.93, 7.856], [-0.013, 4.306, 8.027], [1.979, 8.546, 8.12], [-0.122, 10.094, 8.234], [-1.684, 7.192, 9.814], [2.814, 6.054, 10.009], [0.254, 5.668, 10.069], [0.557, 8.546, 10.225], [-0.913, 3.585, 10.733], [0.475, 1.642, 11.437], [-1.501, 9.004, 11.819], [0.526, 6.909, 12.248], [2.592, 5.611, 12.701], [-1.863, 2.976, 12.883], [-2.983, 5.145, 13.17], [-1.582, 7.19, 13.432], [-1.119, 4.975, 14.931], [1.399, 5.219, 14.915], [-0.021, 2.341, 14.939], [0.065, 8.129, 15.391], [0.098, 10.905, 15.536], [1.95, 3.737, 16.862], [2.068, 6.706, 16.817], [-1.986, 6.678, 16.958], [-1.99, 3.712, 17.118], [0.028, 5.21, 18.331], [-0.023, 10.88, 18.472], [-0.001, 7.984, 18.469], [0.029, 2.379, 18.492], [2.033, 3.796, 19.946], [2.018, 6.602, 19.971], [-2.024, 3.756, 19.986], [-2.012, 6.616, 19.94], [-0.014, 2.336, 21.541], [0.055, 8.031, 21.424], [-0.015, 5.167, 21.367], [0.046, 10.89, 21.512]]}}, {"contact_face": "(110)", "contact_strains_percent": [-1.9, -1.9], "area_angstrom2": 68.3, "formula": "Ge79Pb12Pt47", "electron_barrier_eV": 0.66, "hole_barrier_eV": -0.0, "interface_energy_J_per_m2": -0.98, "rough_electron_barriers_at_the_semiconductors_upper_and_lower_faces_from_the_field_in_its_middle_eV": [0.74, 0.57], "depth_of_the_deepest_atom_whose_bonding_differs_from_the_bulks_angstrom": 6.0, "k_mesh": [4, 4, 1], "largest_force_eV_per_angstrom": 0.036, "relaxation_settled": true, "thickest_mixed_layer_angstrom": 6.9, "contact_atoms": 59, "contact_atoms_over_3.6_angstrom_from_the_semiconductors": 23, "structure_from_the_learned_potential": {"lattice_angstrom": [[4.013, 5.676, 0.0], [-8.027, 5.676, 0.0], [-1.549, 5.74, 41.104]], "species": ["Pt", "Pt", "Pb", "Ge", "Pb", "Pb", "Ge", "Ge", "Pt", "Pt", "Pt", "Pt", "Pt", "Ge", "Ge", "Pt", "Ge", "Pt", "Ge", "Ge", "Ge", "Pt", "Pt", "Pt", "Ge", "Ge", "Pt", "Pt", "Ge", "Ge", "Ge", "Ge", "Pt", "Ge", "Ge", "Ge", "Ge", "Ge", "Ge", "Ge", "Ge", "Ge", "Ge", "Ge", "Ge", "Ge", "Ge", "Ge", "Ge", "Ge", "Ge", "Ge", "Ge", "Ge", "Ge", "Ge", "Ge", "Ge", "Ge", "Ge", "Ge", "Ge", "Ge", "Ge", "Ge", "Ge", "Ge", "Ge", "Ge", "Ge", "Ge", "Ge", "Ge", "Ge", "Ge", "Ge", "Ge", "Ge", "Ge", "Ge", "Ge", "Ge", "Ge", "Ge", "Pt", "Ge", "Pt", "Ge", "Pt", "Ge", "Pt", "Ge", "Ge", "Ge", "Pt", "Ge", "Ge", "Pt", "Pt", "Ge", "Pt", "Pt", "Pt", "Ge", "Ge", "Ge", "Ge", "Pt", "Pt", "Pt", "Pb", "Pb", "Pb", "Pt", "Pt", "Pt", "Pt", "Pt", "Pt", "Pt", "Pb", "Pb", "Pb", "Pt", "Pt", "Pt", "Pt", "Pt", "Pt", "Pt", "Pt", "Pt", "Pb", "Pb", "Pb", "Pt", "Pt", "Pt"], "cartesian_positions_angstrom": [[3.967, 3.783, -17.141], [-2.93, 1.408, -17.2], [-3.796, 5.183, -16.874], [2.154, 5.16, -16.055], [2.126, 2.0, -15.896], [-1.034, 6.099, -15.569], [-6.868, 4.497, -15.124], [-1.826, 2.47, -15.308], [-4.2, 3.121, -14.897], [0.32, 3.728, -14.766], [-3.226, 7.873, -14.618], [-0.373, 0.698, -14.195], [-5.194, 5.843, -13.831], [1.751, 5.069, -13.194], [-3.249, 4.452, -13.028], [-2.888, 1.851, -12.599], [-1.536, 7.7, -12.784], [-0.908, 5.276, -12.707], [-4.472, 7.827, -12.439], [-0.447, 2.714, -12.368], [0.931, -0.074, -12.065], [-5.187, 4.126, -11.454], [2.989, 4.21, -11.23], [-3.162, 3.124, -9.903], [1.415, 6.205, -10.564], [-1.993, 5.226, -10.483], [-2.853, 7.639, -10.524], [1.329, 1.97, -10.614], [-4.778, 6.155, -9.918], [-0.298, 0.585, -9.444], [0.038, 4.353, -8.049], [-4.326, 4.436, -8.175], [-0.484, 6.478, -9.134], [4.009, 4.255, -8.047], [-2.062, 8.398, -8.176], [1.99, 2.852, -8.249], [-1.589, 2.485, -8.206], [-2.007, 7.095, -6.02], [-6.02, 7.095, -6.02], [2.007, 7.095, -6.02], [-4.013, 5.676, -6.02], [-8.027, 5.676, -6.02], [0.0, 5.676, -6.02], [-4.013, 4.257, -4.013], [-4.013, 9.932, -4.013], [0.0, 4.257, -4.013], [-2.007, 8.514, -4.013], [-6.02, 8.514, -4.013], [-2.007, 2.838, -4.013], [-2.007, 7.095, -2.007], [-6.02, 7.095, -2.007], [2.007, 7.095, -2.007], [-4.013, 5.676, -2.007], [-8.027, 5.676, -2.007], [0.0, 5.676, -2.007], [-4.013, 4.257, 0.0], [-4.013, 9.932, 0.0], [0.0, 4.257, 0.0], [-2.007, 8.514, 0.0], [-6.02, 8.514, 0.0], [-2.007, 2.838, 0.0], [-2.007, 7.095, 2.007], [-6.02, 7.095, 2.007], [2.007, 7.095, 2.007], [-4.013, 5.676, 2.007], [-8.027, 5.676, 2.007], [0.0, 5.676, 2.007], [-4.013, 4.257, 4.013], [-4.013, 9.932, 4.013], [0.0, 4.257, 4.013], [-2.007, 8.514, 4.013], [-6.02, 8.514, 4.013], [-2.007, 2.838, 4.013], [-2.007, 7.095, 6.02], [-6.02, 7.095, 6.02], [2.007, 7.095, 6.02], [-4.013, 5.676, 6.02], [-8.027, 5.676, 6.02], [0.0, 5.676, 6.02], [2.034, 3.014, 7.874], [-0.065, 4.261, 8.004], [-1.916, 8.399, 8.048], [-4.057, 4.415, 8.128], [-3.87, 9.943, 8.182], [-6.732, 6.549, 8.697], [-2.108, 2.851, 8.194], [-4.214, 6.371, 9.737], [-1.83, 6.616, 9.89], [-0.448, 4.617, 10.402], [0.294, 2.057, 10.497], [-3.934, 10.706, 10.676], [-5.466, 4.816, 11.108], [-4.397, 8.388, 11.106], [1.69, 5.646, 10.931], [-2.143, 2.39, 10.654], [-0.498, 8.21, 11.168], [-1.067, 5.228, 12.741], [0.379, 2.806, 12.832], [-4.822, 7.209, 13.125], [-7.427, 5.968, 13.054], [-5.456, 4.559, 13.62], [-0.266, 7.702, 13.541], [1.235, 5.448, 13.436], [-2.644, 8.075, 13.847], [-1.667, 1.964, 13.983], [2.365, 3.473, 14.318], [-3.092, 4.931, 14.259], [3.392, 5.661, 15.188], [-3.493, 6.836, 15.734], [-2.779, 3.116, 15.793], [-0.627, 6.344, 16.352], [-5.872, 4.465, 16.448], [0.334, 2.399, 16.478], [-4.945, 8.972, 16.598], [-1.424, 3.935, 18.005], [1.165, 4.807, 18.011], [-2.731, 7.807, 18.099], [-0.145, 8.596, 18.126], [4.01, 5.68, 17.937], [-5.473, 6.706, 18.096], [-3.431, 5.346, 19.328], [-4.807, 9.123, 19.474], [1.978, 7.149, 19.273], [-0.759, 6.233, 19.562], [-2.117, 10.072, 19.696], [0.593, 2.448, 19.64], [-0.095, 8.59, 20.981], [-1.444, 3.835, 20.973], [-5.454, 6.646, 21.158], [-2.721, 7.623, 21.056], [1.158, 4.877, 21.047], [3.917, 5.89, 21.092], [-2.054, 9.878, 22.733], [0.634, 2.508, 22.741], [-0.786, 6.256, 22.623], [-3.432, 5.198, 22.349], [-4.761, 9.16, 22.202], [1.844, 7.23, 22.416]]}, "structure_relaxed_in_r2scan": {"lattice_angstrom": [[4.013, 5.676, 0.0], [-8.027, 5.676, 0.0], [-1.492, 5.638, 41.134]], "species": ["Pt", "Pt", "Pb", "Ge", "Pb", "Pb", "Ge", "Ge", "Pt", "Pt", "Pt", "Pt", "Pt", "Ge", "Ge", "Pt", "Ge", "Pt", "Ge", "Ge", "Ge", "Pt", "Pt", "Pt", "Ge", "Ge", "Pt", "Pt", "Ge", "Ge", "Ge", "Ge", "Pt", "Ge", "Ge", "Ge", "Ge", "Ge", "Ge", "Ge", "Ge", "Ge", "Ge", "Ge", "Ge", "Ge", "Ge", "Ge", "Ge", "Ge", "Ge", "Ge", "Ge", "Ge", "Ge", "Ge", "Ge", "Ge", "Ge", "Ge", "Ge", "Ge", "Ge", "Ge", "Ge", "Ge", "Ge", "Ge", "Ge", "Ge", "Ge", "Ge", "Ge", "Ge", "Ge", "Ge", "Ge", "Ge", "Ge", "Ge", "Ge", "Ge", "Ge", "Ge", "Pt", "Ge", "Pt", "Ge", "Pt", "Ge", "Pt", "Ge", "Ge", "Ge", "Pt", "Ge", "Ge", "Pt", "Pt", "Ge", "Pt", "Pt", "Pt", "Ge", "Ge", "Ge", "Ge", "Pt", "Pt", "Pt", "Pb", "Pb", "Pb", "Pt", "Pt", "Pt", "Pt", "Pt", "Pt", "Pt", "Pb", "Pb", "Pb", "Pt", "Pt", "Pt", "Pt", "Pt", "Pt", "Pt", "Pt", "Pt", "Pb", "Pb", "Pb", "Pt", "Pt", "Pt"], "cartesian_positions_angstrom": [[3.895, 3.881, -17.204], [-2.979, 1.472, -17.155], [-3.888, 5.266, -16.796], [2.105, 5.221, -16.039], [2.13, 2.072, -15.852], [-1.11, 6.136, -15.588], [-6.941, 4.604, -15.186], [-1.815, 2.508, -15.298], [-4.172, 3.129, -14.947], [0.267, 3.789, -14.783], [-3.263, 7.972, -14.605], [-0.475, 0.715, -14.1], [-5.249, 5.884, -13.8], [1.643, 5.06, -13.161], [-3.337, 4.423, -13.023], [-2.917, 1.862, -12.562], [-1.563, 7.697, -12.783], [-1.009, 5.264, -12.719], [-4.452, 7.836, -12.415], [-0.466, 2.739, -12.301], [0.885, -0.067, -12.056], [-5.286, 4.134, -11.466], [2.904, 4.224, -11.255], [-3.264, 3.143, -9.898], [1.364, 6.238, -10.526], [-2.078, 5.212, -10.497], [-2.862, 7.636, -10.485], [1.3, 1.991, -10.549], [-4.813, 6.17, -9.923], [-0.312, 0.511, -9.472], [-0.011, 4.304, -8.029], [-4.39, 4.49, -8.154], [-0.551, 6.424, -9.125], [3.991, 4.213, -8.011], [-2.051, 8.39, -8.158], [1.956, 2.854, -8.198], [-1.66, 2.457, -8.246], [-2.007, 7.095, -6.02], [-6.02, 7.095, -6.02], [2.007, 7.095, -6.02], [-4.013, 5.676, -6.02], [-8.027, 5.676, -6.02], [0.0, 5.676, -6.02], [-4.013, 4.257, -4.013], [-4.013, 9.932, -4.013], [0.0, 4.257, -4.013], [-2.007, 8.514, -4.013], [-6.02, 8.514, -4.013], [-2.007, 2.838, -4.013], [-2.007, 7.095, -2.007], [-6.02, 7.095, -2.007], [2.007, 7.095, -2.007], [-4.013, 5.676, -2.007], [-8.027, 5.676, -2.007], [0.0, 5.676, -2.007], [-4.013, 4.257, 0.0], [-4.013, 9.932, 0.0], [0.0, 4.257, 0.0], [-2.007, 8.514, 0.0], [-6.02, 8.514, 0.0], [-2.007, 2.838, 0.0], [-2.007, 7.095, 2.007], [-6.02, 7.095, 2.007], [2.007, 7.095, 2.007], [-4.013, 5.676, 2.007], [-8.027, 5.676, 2.007], [0.0, 5.676, 2.007], [-4.013, 4.257, 4.013], [-4.013, 9.932, 4.013], [0.0, 4.257, 4.013], [-2.007, 8.514, 4.013], [-6.02, 8.514, 4.013], [-2.007, 2.838, 4.013], [-2.007, 7.095, 6.02], [-6.02, 7.095, 6.02], [2.007, 7.095, 6.02], [-4.013, 5.676, 6.02], [-8.027, 5.676, 6.02], [0.0, 5.676, 6.02], [2.056, 3.037, 7.867], [-0.049, 4.281, 8.015], [-1.887, 8.443, 8.032], [-4.001, 4.407, 8.119], [-3.844, 9.984, 8.21], [-6.561, 6.549, 8.801], [-2.067, 2.838, 8.129], [-4.06, 6.313, 9.78], [-1.699, 6.733, 9.93], [-0.364, 4.713, 10.425], [0.447, 2.246, 10.432], [-3.871, 10.706, 10.666], [-5.392, 4.873, 11.221], [-4.393, 8.386, 11.055], [1.786, 5.672, 11.041], [-2.017, 2.356, 10.553], [-0.315, 8.267, 11.308], [-1.121, 5.193, 12.793], [0.305, 2.877, 12.794], [-4.953, 7.267, 13.083], [-7.409, 6.019, 12.993], [-5.524, 4.585, 13.769], [-0.37, 7.724, 13.692], [1.179, 5.526, 13.494], [-2.751, 8.065, 13.863], [-1.633, 1.952, 13.981], [2.269, 3.519, 14.297], [-3.134, 4.842, 14.346], [3.455, 5.6, 15.132], [-3.656, 6.823, 15.707], [-2.8, 2.988, 15.827], [-0.771, 6.282, 16.428], [-5.981, 4.418, 16.507], [0.252, 2.312, 16.551], [-5.114, 8.946, 16.6], [-1.498, 3.884, 18.046], [1.069, 4.778, 18.008], [-2.828, 7.784, 18.074], [-0.224, 8.568, 18.129], [3.897, 5.617, 17.948], [-5.569, 6.672, 18.11], [-3.512, 5.319, 19.334], [-4.882, 9.078, 19.524], [1.894, 7.104, 19.291], [-0.826, 6.186, 19.603], [-2.19, 10.064, 19.704], [0.536, 2.43, 19.721], [-0.146, 8.531, 20.993], [-1.522, 3.764, 21.031], [-5.576, 6.618, 21.268], [-2.842, 7.621, 21.017], [1.119, 4.852, 21.087], [3.778, 5.872, 21.1], [-2.086, 9.832, 22.685], [0.566, 2.486, 22.744], [-0.869, 6.228, 22.584], [-3.486, 5.204, 22.328], [-4.814, 9.151, 22.316], [1.731, 7.169, 22.58]]}}], "notes_on_the_results": {"notes": ["at hole barriers under 0.02 eV the Fermi level is inside r²SCAN's own valence band, whose holes may hold the barrier up", "in all of its cells the two crystals have mixed, so the interface isn't abrupt: the barrier there is that of the mixed layer found, and not of the contact's own crystal and face, and the interface energy includes the heat of that reaction, as far as this thin cell and short search let it go", "the search could add or remove atoms at the chemical potentials given, as if from a reservoir, and the interface energy includes what that gained; had the two crystals been their only source, with pure elements left over, the same cells would give −0.94 J/m², or less if those elements reacted in turn"]}, "run_times": ["structure search with the learned potential PET-MAD, 3 runs (90 to 138 atoms): 523 to 947 s each on 16 vCPUs (AMD EPYC, Intel Xeon).", "r²SCAN relaxation in our DFT code, 2 runs (90 to 138 atoms): 157 to 605 s each on 16 vCPUs (AMD EPYC, Intel Xeon).", "r²SCAN single point in our DFT code (90 atoms): 750 s on 16 vCPUs (Intel Xeon).", "r²SCAN single point in our DFT code (138 atoms): 234 s on 60 vCPUs (AMD EPYC)."]}